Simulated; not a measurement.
{"property": "core-level binding energies and their shifts (XPS)", "surface": "AlN(10-10), with one NH₂ on each top Al and one H on each top N", "species": "What this step leaves on the surface.", "step": "First ligand exchange, on AlN(10-10), with one NH₂ on each top Al and one H on each top N: MoO₂Cl₂ binds at N–H and loses Cl as HCl", "equation": "N–H* + MoO₂Cl₂ → N–MoO₂Cl* + HCl", "notation": "A star marks what is bound to the surface.", "molecules": ["MoO₂Cl₂, dichlorodioxomolybdenum", "HCl, hydrogen chloride"], "structure_from": "r²SCAN+rVV10 in our DFT code relaxed it, after a search with a learned potential. In that functional the step's energy is -0.46 eV, where a negative one is downhill. That doesn't show that the step occurs, and the product may have lower forms.", "series": ["Core levels after a step on several surfaces: MoO₂Cl₂ binds at X–H and loses Cl as HCl, changing the surface"], "slab": "The slab was cut from the bulk crystal, with 4 bilayers and the same ending on its back. That and the lowest 2 bilayers are held. The best arrangements from annealing with the learned potential PET-MAD-S were at most 0.01 eV lower in DFT. Here its cell has 48 Al, 60 N, 35 H, Mo, 2 O and Cl in all, on 0.93 nm², which makes 1.08 of the added species per nm².", "definition": "A binding energy is the energy that takes one electron out of that atom's core shell, with the other electrons relaxed and the nuclei held, as in the main line of an X-ray photoelectron spectrum (XPS). It counts from the clean face's vacuum level, with the substrate's own lines held where they are on the clean face, as spectra are aligned in practice. A measured spectrum counts from the sample's Fermi level, and so lies several eV lower, so it's the distances between the lines here, the substrate's included, that compare with one. A shift is this line less the other, so that a positive one is a higher binding energy. Its initial-state part is the change in the depth of the shell's Kohn–Sham level without a hole, and its final-state part is the rest, which is negative where the hole is better screened. Satellites, multiplets and vibrations are left out.", "method": "Plane-wave PAW DFT in VASP 6.6.1, in r²SCAN, HSE06 and PBEsol, all on that one structure, with a cutoff of 450 eV, real-space projectors, Gaussian smearing of 0.05 eV, the Γ point, and the Coulomb kernel cut off across the vacuum. The PAW files are Al_GW, N_GW, H, Mo_sv, O and Cl_GW. Each energy is the difference of two self-consistent total energies, with and without the hole (ΔSCF). The hole is spherical and has no spin, and the rest of the core is frozen. The runs have no spin. The electron leaves the slab. Our own classical correction turns the thin slab, with a hole in every cell, into a thick solid with one hole. It treats the hole as a charge in a layered dielectric (after Komsa and Pasquarello, Phys. Rev. Lett. 110, 095505, 2013), whose permittivity is the slab's own answer to a field in r²SCAN. With a hole the bands' fillings are held, with few or no empty bands, so VASP's warnings of too few bands and of their order are expected. The energy is minimised until a step gains under 3 meV, or for at most 16 steps (twice, if those still gain over 30), in PBEsol from the ground state's orbitals, and then in each other functional from the last one's. That aims at the state which grows out of the ground state, though where the hole pulls an empty level down, electrons can drift into it. Charges are Bader's, from critic2, and count the hole's own. They're only a rough guide to a shift, since a hole makes its atom's basin swell, and the border between two atoms of one element moves easily. So a species' gain of Bader electrons overstates what the hole draws from the slab, most of all where its atom is bonded to the surface. A bond here is a distance within about 0.4 Å of the sum of two covalent radii.", "scale": "", "known_errors": "Our lab check was on OH, water and small molecules on oxides, half of them on TiO₂. r²SCAN missed 14 measured shifts between two lines of one element in one sample by 0.30 eV on average, or 11% of their mean size (HSE06 by 0.31 eV and PBEsol by 0.29 eV), and by 1.1 at most, and had the right sign in 14 of the 14 of 0.2 eV or more. It missed 4 distances between lines of unlike elements by 0.34 eV on average, or 0.16% (HSE06 by 0.26 eV and PBEsol by 0.53 eV), and by 0.5 at most. That met our own marks. It had no case like this one, with such a species on this sort of substrate, so these values' errors may be larger. A transition metal's own line in a compound is less sure: r²SCAN missed 6 measured shifts of Ti, Cr, Fe and Co between gases by 0.45 eV on average, or 18% (HSE06 by 0.30 eV). The scale of Mo and Al is set in a metallic crystal, and carries over to other materials less well. On such scales r²SCAN's binding energies of gases were off from measurements by -0.1 to +0.1 eV for Sn, -1.2 to -0.3 eV for Ti, -1.1 to -0.3 eV for Cr, +0.3 to +0.4 eV for Fe and +0.2 to +0.9 eV for Co (at most 0.3%), and no other element was tested. A distance between such a line and another element's has that error too, and shifts between like compounds should be surer. On the molecules by which we chose the PAW files, r²SCAN's shifts differed on average from those of all-electron PySCF, whose whole core relaxes, by 0.17 eV for Mo (3%; 4 molecules; 0.04 eV in the final-state part alone), 0.09 eV for Cl (3%; 7 molecules; 0.03 eV in the final-state part alone), 0.03 eV for O (2%; 8 molecules; 0.05 eV in the final-state part alone), 0.04 eV for N (1%; 8 molecules; 0.02 eV in the final-state part alone) and 0.15 eV for Al (6%; 6 molecules; 0.09 eV in the final-state part alone). In tests on a few insulators and semiconductors, a line moved by 0.03 eV on average and 0.16 at most with the holes twice as far apart, at the same coverage (21 holes, in PBEsol); by 0.03 eV on average and 0.10 at most with a thicker slab (9 holes, in PBEsol); by 0.01 eV on average and 0.08 at most with a finer k-mesh (15 holes, in PBEsol); by 0.03 eV on average and 0.13 at most with a cutoff of 600 eV and exact projectors (9 holes, in r²SCAN). Between our thin slabs of one compound, the distance of the substrate's own lines from each other varies by up to about 0.4 eV (0.7 in SrTiO₃). No shift of a surface species from a free molecule was checked against measurements, and such a one also has the error of the face's vacuum level. The lines are for this coverage, and include the field of the species in the other cells. In three PBEsol tests outside metals, a quarter of the coverage moved a line by 0.14 to 0.37 eV, or 14 to 27% of the species' change to the vacuum level. A line also depends on its structure: bonds 0.02 Å shorter moved one molecule's Hf 4f by 0.22 eV.", "substrate": {"about": "Its own lines are of a hole on one atom near the clean slab's middle, which is only 6 Å under its outermost atoms, moved by their initial-state shifts to the mean of that element's atoms there.", "binding_energy_eV": {"Al 2p3/2": {"r²SCAN": 77.44, "HSE06": 77.36, "PBEsol": 77.21}, "N 1s": {"r²SCAN": 400.87, "HSE06": 400.94, "PBEsol": 400.94}}, "electronic_permittivity_in_the_slab's_middle_in_r²SCAN": 4.1, "change_of_the_vacuum_level_from_the_clean_face's_in_r²SCAN_eV": 1.59}, "lines": [{"line": "Mo 3d5/2", "atom": "Mo1", "which_is": "Mo in ClMoO2, bonded to 2 O and Cl, and to 2 N of the surface", "atoms_like_it_with_itself": 1, "bond_lengths_ang": {"O": [1.69, 1.73], "Cl": [2.38], "surface N": [1.93, 2.3]}, "height_over_the_clean_face's_outermost_heavy_atom_ang": 1.2, "doubt": "Its energy was slow to settle, probably as electrons drifted into a level that the hole pulls down. So every functional's value may include some or all of that transfer, and a measured line may be split, or lie higher. The functionals differ by over 1 eV, which is far more than usual.", "binding_energy_eV": {"r²SCAN": 235.77, "HSE06": 236.49, "PBEsol": 235.27}, "shifts": [{"from": "free MoO2Cl2's Mo bonded to 2 O and 2 Cl", "eV": {"r²SCAN": -3.84, "HSE06": -3.79, "PBEsol": -3.87}, "initial-state_part_in_r²SCAN_eV": -2.21, "final-state_part_in_r²SCAN_eV": -1.63}], "in_r²SCAN": {"bader_charge_without_and_with_the_hole_e": [2.5, 2.17], "species'_gain_of_bader_electrons_with_the_hole": 0.62, "correction_for_the_hole's_images_already_included_eV": 4.05}}, {"line": "Cl 2p3/2", "atom": "Cl2", "which_is": "Cl in ClMoO2, bonded to Mo", "atoms_like_it_with_itself": 1, "bond_lengths_ang": {"Mo": [2.38]}, "height_over_the_clean_face's_outermost_heavy_atom_ang": 1.9, "binding_energy_eV": {"r²SCAN": 202.59, "HSE06": 202.6, "PBEsol": 202.6}, "shifts": [{"from": "free MoO2Cl2's Cl bonded to Mo", "eV": {"r²SCAN": -3.95, "HSE06": -3.99, "PBEsol": -3.97}, "initial-state_part_in_r²SCAN_eV": -2.79, "final-state_part_in_r²SCAN_eV": -1.16}], "in_r²SCAN": {"bader_charge_without_and_with_the_hole_e": [-0.62, 0.06], "species'_gain_of_bader_electrons_with_the_hole": 0.26, "correction_for_the_hole's_images_already_included_eV": 4.2}}, {"line": "O 1s", "atom": "O3", "which_is": "O in ClMoO2, bonded to Mo", "atoms_like_it_with_itself": 2, "bond_lengths_ang": {"Mo": [1.73]}, "hydrogen_bonds": ["accepted from N, 1.82 Å from the H"], "height_over_the_clean_face's_outermost_heavy_atom_ang": 0.8, "binding_energy_eV": {"r²SCAN": 534.31, "HSE06": 534.32, "PBEsol": 534.38}, "shifts": [{"from": "free MoO2Cl2's O bonded to Mo", "eV": {"r²SCAN": -4.08, "HSE06": -4.12, "PBEsol": -4.09}, "initial-state_part_in_r²SCAN_eV": -2.64, "final-state_part_in_r²SCAN_eV": -1.44}], "in_r²SCAN": {"bader_charge_without_and_with_the_hole_e": [-0.94, -0.62], "species'_gain_of_bader_electrons_with_the_hole": 0.38, "range_of_the_like_atoms'_initial-state_shifts_from_this_one_eV": [0.0, 0.32], "correction_for_the_hole's_images_already_included_eV": 4.05}}, {"line": "N 1s", "atom": "N4", "which_is": "surface N bonded to 2 H and Al, and to Mo of the species", "atoms_like_it_with_itself": 1, "bond_lengths_ang": {"H": [1.02, 1.02], "Al": [1.9], "species Mo": [2.3]}, "height_over_the_clean_face's_outermost_heavy_atom_ang": 0.1, "binding_energy_eV": {"r²SCAN": 402.74, "HSE06": 402.79, "PBEsol": 402.71}, "shifts": [{"from": "the substrate's own line", "eV": {"r²SCAN": 1.88, "HSE06": 1.86, "PBEsol": 1.76}, "initial-state_part_in_r²SCAN_eV": 1.04, "final-state_part_in_r²SCAN_eV": 0.84}], "in_r²SCAN": {"bader_charge_without_and_with_the_hole_e": [-1.52, -1.38], "correction_for_the_hole's_images_already_included_eV": 3.93}}, {"line": "N 1s", "atom": "N5", "which_is": "surface N bonded to H and Al, and to Mo of the species", "atoms_like_it_with_itself": 1, "bond_lengths_ang": {"H": [1.02], "Al": [1.84], "species Mo": [1.93]}, "height_over_the_clean_face's_outermost_heavy_atom_ang": 0.0, "binding_energy_eV": {"r²SCAN": 401.32, "HSE06": 401.38, "PBEsol": 401.38}, "shifts": [{"from": "the substrate's own line", "eV": {"r²SCAN": 0.46, "HSE06": 0.44, "PBEsol": 0.44}, "initial-state_part_in_r²SCAN_eV": 0.41, "final-state_part_in_r²SCAN_eV": 0.05}], "in_r²SCAN": {"bader_charge_without_and_with_the_hole_e": [-1.55, -1.35], "correction_for_the_hole's_images_already_included_eV": 4.0}}], "agreement_of_the_functionals": {"shifts_whose_sign_they_agree_on": 5, "shifts_whose_sign_they_disagree_on": 0, "their_mean_span": "0.06 eV, or 2% of the shifts' mean size"}, "clean_face's_top_atoms'_binding_energies_in_r²SCAN_eV": ["N bonded to 2 H and Al, 0.0 Å deep: 401.86", "N bonded to H and 3 Al, 1.8 Å deep: 401.85", "N bonded to 4 Al, 2.7 Å deep: 400.91"], "structure": {"about": "In Å, with z along the outward normal. The atoms with lines are numbered, and the rest of the species and the slab's nearest atoms follow.", "cell_ang": [[10.556, 0.0, 0.0], [-4.685, 8.773, 0.0], [0.0, 0.0, 26.0]], "atoms": ["Mo1 0.00 0.00 0.00", "Cl2 2.27 -0.12 0.72", "O3 -0.09 -1.66 -0.47", "N4 -2.02 0.08 -1.10", "N5 0.43 1.47 -1.18", "O -0.78 0.40 1.45", "H -2.50 -0.78 -0.81", "H -2.49 0.82 -0.59", "H 0.59 2.29 -0.60", "H -0.83 -2.09 -2.08", "Al 0.47 1.86 -2.98", "Al -2.23 0.40 -2.96", "H -4.29 4.82 -0.52", "H 2.87 1.94 -0.84", "H 1.85 -0.61 -2.08", "N -0.78 -2.34 -3.09", "H -1.51 6.28 -0.50", "H -0.58 3.91 -2.16", "H -4.67 -0.97 -0.46", "H -3.31 2.48 -2.15", "N -0.39 3.53 -3.10", "N -3.12 2.06 -3.07", "N -0.60 0.60 -3.88", "N -4.36 4.13 -1.26", "N -4.71 -1.64 -1.22", "N -3.33 -0.84 -3.86", "N 3.39 2.73 -1.22", "N 2.13 2.06 -3.87", "N 1.97 -0.88 -3.06", "H -2.27 4.92 -0.94"]}, "run_times": ["the ground state of a slab in VASP, in PBEsol and then r²SCAN and then HSE06, with its answer to a field (147 atoms): 873 s on 16 vCPUs (AMD EPYC).", "a core hole of a slab in VASP, in PBEsol and then r²SCAN and then HSE06, 5 runs (147 atoms): 400 to 793 s each on 16 vCPUs (AMD EPYC, Intel Xeon)."]}